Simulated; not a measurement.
{"formula": "SiC", "space_group": "F-43m", "property": "point defect", "of": {"defect": "V on Si's site"}, "method": {"name": "DD-RSH-CAM supercell at one k-point, with the atoms relaxed from where r²SCAN left them after a search in PBEsol, and corrected for its size, with r²SCAN's changes of energy in a larger supercell of 144 atoms", "program": "Our DFT code for the hybrid's energies, with VASP 6.6.1 for the search and the defect's orbitals, our DFT code for the band gap and the permittivities, and pydefect 0.10.1 for the correction", "known_error": "Only four levels of V to Ni in semiconductors were checked, which were 0.5 eV from measured ones on average and up to 1.2; those tests had no larger supercell and no relaxation in the hybrid. This method failed a later check on 3d metals on a host atom's site, though it would have passed without the cases in Ge. It missed 4 of 13 measured levels, and we allowed at most a fifth. With each missed one put at a band edge, it was off by 27% of the gap on average, and a guess of mid-gap by 28%. That leaves out 32 more, which it hadn't settled or hadn't been run for. Of the 8 in hosts other than Ge it missed 1, and was off by 19%, against that guess's 23%. Those checks against measurement, and any on this hybrid's levels in the notes, took its energies from VASP, and weren't repeated with our DFT code's, which are used here."}, "notes": ["Where V has a partly filled d or f shell, its levels are less sure, since its starting structures and spins come from semilocal functionals, and a hybrid too can misplace such a shell.", "Only the nearest neighbours are listed, so longer bonds may be left out.", "The remaining notes are on the crystal's structure and ground state.", "The gap in r²SCAN is typically 20 to 30% too narrow, by our tests."], "caution": "Some of these results are doubtful; see the notes after them.", "values": {"host_band_gap_eV": 2.46, "stable_charges": [1, 0, -1], "further_charges_may_be_stable": true, "transition_levels": [{"charges": "+1/0", "above_valence_band_eV": 1.12, "below_conduction_band_eV": 1.34}, {"charges": "0/-1", "above_valence_band_eV": 1.93, "below_conduction_band_eV": 0.52}], "capture_of_a_carrier": {"charge_before": 0, "captures": "hole", "zero_phonon_line_eV": 1.12, "relaxation_energy_eV": 0.37, "mean_phonon_energy_meV": 92, "huang_rhys_factor": 4.0, "classical_barrier_to_nonradiative_capture_eV": 0.38, "emission_peak_if_radiative_eV": 0.75, "emission_width_at_300_K_eV": 0.45}}, "measured": ["Measured on SiC (3C, F-43m): defect level above the valence band 1.7 eV (for V, donor, optical photoionization threshold, p-type, photo-EPR).", "Measured on SiC (6H, P63mc): defect level above the valence band 2.4 eV (for V, acceptor).", "Measured on SiC (3C, F-43m): defect level below the conduction band 0.66 eV (for V, 300 K, donor).", "Measured on SiC (4H, P63mc): defect level below the conduction band 0.97 eV (for V, acceptor, V4+/V3+, radiotracer DLTS).", "Measured on SiC (4H, P63mc): defect level below the conduction band 0.97 eV (for V, acceptor, substitutional isolated vanadium)."], "structure": {"cell": {"a": 4.356}, "sites": [["Si", "4a", 0, 0, 0], ["C", "4c", 0.25, 0.25, 0.25]], "relaxed_in": "r²SCAN", "starting_structure": "a measured one from the Crystallography Open Database"}, "ground_state": {"method": "r²SCAN", "program": "our DFT code", "energy_above_hull_meV_per_atom": 0, "magnetic_order": "none"}, "notes_on_the_results": {"notes": ["Charges from +1 to −3 were calculated, in a supercell of 72 atoms whose images lie 9.7 Å apart. There, at one mean-value k-point, away from Γ, VASP relaxed 23 defect structures with PBEsol, and then, with r²SCAN, the best at each charge that the defect held. A relaxation stops, often at its first step in the second functional, once it is predicted to gain under 4 meV more in the first or 8 meV in the second, and that gain is counted. One that runs out of steps may have up to 50 meV left. The size correction (after Kumagai and Oba) uses a static permittivity of 9.8.", "VASP then relaxed the perfect cell and seven of the defect's structures in DD-RSH-CAM, on the same lattice. The perfect cell's atoms hardly moved. The valence-band top is the perfect cell's highest level, moved by r²SCAN's step from its k-point to the true top, and the gap of 2.5 eV is DD-RSH-CAM's by our DFT code. DD-RSH-CAM's share of exact exchange falls from 100% at short range to 15% at long range, which is the inverse of the crystal's electronic permittivity, and is half way between at 0.3 Å. Our DFT code then relaxed each of VASP's DD-RSH-CAM supercells further, with its own PAW files, starting from VASP's spins, and sought no other spin. The hybrid's structures, energies and forces, the potentials for its size corrections and the perfect cell's moves, gain and levels are all our DFT code's. VASP's runs give only the shapes and heights of the defect's orbitals, which decide whether a state counts, and the atoms' shares of the spin.", "With r²SCAN, VASP also relaxed the states that are stable or nearly so in a larger supercell, of 144 atoms whose images lie 12.7 Å apart, and corrected them likewise. That changed their energies by −0.05 eV at +1, +0.03 eV at 0 and +0.01 eV at −1. DD-RSH-CAM wasn't run in that cell, and its energies at those charges are given the same changes.", "As the Fermi level rises through the gap, the defect's charge goes from +1 to 0, then −1. (+1/0) lies 1.12 eV above the valence-band top and 1.34 eV below the conduction-band bottom. (0/−1) lies 1.93 eV above the valence-band top and 0.52 eV below the conduction-band bottom.", "Counting from the valence-band top, the study from r²SCAN's energies, in HSE06's gap of 2.2 eV, has (+1/0) at 1.40 eV. That puts (+1/0) 0.83 eV below HSE06's conduction-band bottom. That study's energy at a charge of 0 isn't plain r²SCAN's, whose self-interaction tends to spread a carrier. The trapped electron's energy is taken from its orbital, as calculated in the same structure without that carrier.", "At a charge of +1, it has 4 C at 1.90 Å, where Si had 4 C at 1.89 Å. At a charge of 0, with one unpaired electron and 86% of the atoms' spin on one V, it has 4 C at 1.96 Å, where Si had 4 C at 1.89 Å. At a charge of −1, with two unpaired electrons and 91% of the atoms' spin on one V, it has 4 C at 2.02 Å, where Si had 4 C at 1.89 Å.", "In DD-RSH-CAM some of the charge is in a band at a charge of −3, so that state is left out.", "With self-interaction taken out, the study in r²SCAN traps an electron 0.83 eV from the conduction-band bottom, at a charge of 0. Methods can differ by half an eV or more on such a carrier, even on one structure.", "At a charge of 0 the defect can capture a hole from the valence-band top, which frees 1.12 eV. The atoms then move, and give 0.37 eV to phonons, so the emission peaks at 0.75 eV. Of that relaxation, 0.11 eV is the correction for the cell's size, mostly for the ions' polarisation beyond it. The motion and its forces are only those within the cell. By the forces that set off that motion, the phonons' mean energy is 92 meV, and so the Huang–Rhys factor is 4.0. That makes the band 0.43 eV wide at half its height in the cold, and 0.45 eV at 300 K. The two states' parabolas cross 0.38 eV up, which is the classical barrier to capture without light. Any error in DD-RSH-CAM's gap passes into these energies. Stiff modes rule the phonons' mean energy, so the Huang–Rhys factor is a lower bound. This isn't the light of a transition within V's own d or f shells, which wasn't calculated. This hybrid's light wasn't checked against measurement.", "These further numbers aren't settled. States at a charge of −2 and −3 aren't counted, since a carrier is held only weakly or loosely, and a distortion that wasn't calculated might trap it. If they are counted, then by DD-RSH-CAM's own states, at +1, 0, −1, −2 and −3, the uncounted state at a charge of −3 misses being stable by 2.29 eV, and the uncounted state at a charge of −2 misses being stable by 0.90 eV. The energy of so spread an electron depends on the cell. At its one k-point, the perfect crystal's lowest empty level lies 0.76 eV above the conduction-band bottom, and the electron gains up to 0.31 eV by exchange with itself.", "No starting structure put a second electron into the first one's distortion, so a state with two may lie lower than any here, which would deepen its level or add one.", "The functionals r²SCAN, HSE06 and DD-RSH-CAM agree that this defect can turn positive (a donor level), but not on whether it can also turn negative (an acceptor level): in r²SCAN it is stable at a charge of +1 and 0; in HSE06 and DD-RSH-CAM at +1, 0 and −1. A level counts here however deep it is, and needn't dope the crystal. Further charges may be stable in each. Of the levels that can be compared, (+1/0) differs most: r²SCAN, HSE06 and DD-RSH-CAM put it 63%, 52% and 46% of the way up their gaps, and differ by 17% of the gap. These results aren't independent: each hybrid starts from r²SCAN's structures and spins and tries no other charge, and r²SCAN takes HSE06's band edges."]}, "run_times": {"this_property": ["Our DFT code, r²SCAN DFPT permittivity and Born charges with their ground state (2 atoms, 432 k-points, further k-points of its own for the field's response): 5 s on 4 vCPUs (Intel Xeon Platinum 8488C).", "Our DFT code, RPA@r²SCAN dielectric matrix at one q-point with its ground state (2 atoms, 16 k-points, 186 empty bands, 150 eV screening cutoff): 2 s on 4 vCPUs (Intel Xeon).", "Our DFT code, DD-RSH-CAM single point (2 atoms, 432 k-points): 3 s on 16 vCPUs (AMD EPYC).", "Our DFT code, DD-RSH-CAM's screened stand-in single point with band energies (2 atoms, 432 k-points, bands at 1 k-point): 5 s on 16 vCPUs (AMD EPYC).", "Our DFT code, r²SCAN single point (2 atoms, 432 k-points): 3 s on 4 vCPUs (AMD EPYC).", "Our DFT code, HSE06 single point with band energies (2 atoms, 432 k-points, bands at 1 k-point): 4 s on 16 vCPUs (AMD EPYC).", "Our DFT code, r²SCAN single point with band energies (2 atoms, 10×10×10 k-mesh, bands at 4 k-points): 3 s on 4 vCPUs (AMD EPYC).", "Our DFT code, r²SCAN DFPT Γ-point phonons, permittivity and Born charges with their ground state (2 atoms, 432 k-points, further k-points of its own for the field's response): 5 s on 4 vCPUs (AMD EPYC).", "pydefect, finite-size charge corrections, 45 runs: 2 to 5 s each on 4 vCPUs (AMD EPYC), summing to 1.8 min.", "Our DFT code, DD-RSH-CAM single point of a supercell, 2 runs (72 atoms, 1 k-point): 62 s to 2.6 min each on 4 vCPUs (Intel Xeon).", "Our DFT code, DD-RSH-CAM further relaxation of a supercell's atoms, 8 runs (72 atoms, 1 k-point): from 81 s (2 steps) to 10 min (spin-polarised, 3 steps) on 4 vCPUs (Intel Xeon), summing to 47 min.", "Its runs, timed or not, include those on the perfect crystal, and the semilocal search for the defect's structures."]}}